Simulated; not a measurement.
{"formula": "Zn2V2O7", "space_group": "C2/m", "property": "orbital make-up of the electronic states", "method": {"name": "r²SCAN, with Löwdin's projections of the states", "program": "our DFT code", "known_error": "In our tests on 61 crystals, our DFT code and VASP agreed within 0.05 eV on a centre and 1 point on a share nine times in ten, but another choice of orbitals often changes a share by 10 to 60% of itself, and typically moves a centre by 0.1 eV, or by 0.3 for an early metal's d and 0.7 for a metal's p."}, "notes": ["Our DFT code projects the states on free atoms' orbitals, made orthogonal by Löwdin's method, and our own script averages over energy, so counts and shares are approximate.", "A shell's centre is the mean energy of the middle 80% of its filled states, over all its element's atoms, and its marks are the means around their 10% and 90% points. Its count includes its share of the bonds, so a formally empty shell has one too.", "What a shell has below the lowest energy that is counted, as in the 2s bands of N, O and F, is left out, so its count can be short.", "In our tests against measurement (in arXiv:1505.05245 and arXiv:2007.11150), r²SCAN put the d states of Zn and Cd 1.6 to 3.2 eV too high.", "Energies are from the valence-band top, and states are counted down to −12 eV, or −17 for Zn 3d. A shell may have gaps between its marks, so its centre is a mean and needn't be a level. Weight in a distant band can pull a mark far out, and the centre too.", "The shares of the highest filled and the lowest empty state are means over any states that are degenerate with them. Those within 0.3 eV can differ, since a flatter band nearby can outweigh that state.", "The rest of the states lies in shells that aren't named, such as most elements' outer s, or in no orbital, as between the atoms. Most metals' empty p shells aren't projected on, so their neighbours' counts and shares take in part of that weight.", "The remaining notes are on the crystal's structure and ground state.", "In our tests on thirteen oxides of pentavalent V, the gap in r²SCAN was from 13% narrower than the measured one to 30% wider, and more often wider."], "structure": {"cell": {"a": 6.577, "b": 8.435, "c": 4.98, "beta": 105.4}, "sites": [["Zn", "4g", 0, 0.3146, 0], ["V", "4i", 0.2352, 0, 0.4004], ["O", "2c", 0, 0, 0.5], ["O", "4i", 0.4223, 0, 0.7234], ["O", "8j", 0.2223, 0.1672, 0.2091]], "relaxed_in": "r²SCAN", "starting_structure": "a calculated one from the Materials Project"}, "values": {"filled_shells": {"Zn 3d": {"electrons_per_atom": 9.9, "centre_eV": -4.35, "lower_mark_eV": -5.3, "upper_mark_eV": -2.2}, "V 3d": {"electrons_per_atom": 2.9, "centre_eV": -3.59, "lower_mark_eV": -5.3, "upper_mark_eV": -1.6}, "O 2p": {"electrons_per_atom": 4.9, "centre_eV": -2.68, "lower_mark_eV": -5.2, "upper_mark_eV": -0.7}}, "shares_within_0.3_eV_of_the_valence_band_top_percent": {"O 2p": 82, "Zn 3d": 14, "V 3d": 3, "the rest": 2}, "shares_within_0.3_eV_of_the_conduction_band_bottom_percent": {"V 3d": 75, "O 2p": 17, "the rest": 8}, "shares_of_the_highest_filled_state_percent": {"O 2p": 83, "Zn 3d": 14, "V 3d": 2, "the rest": 1}, "shares_of_the_lowest_empty_state_percent": {"V 3d": 79, "O 2p": 10, "the rest": 11}}, "ground_state": {"method": "r²SCAN", "program": "our DFT code", "energy_above_hull_meV_per_atom": 23, "magnetic_order": "none"}, "notes_on_the_results": {"notes": ["The remaining notes are on the crystal's structure and ground state.", "The crystal lies 23 meV per atom above another structure of this formula, one from the Materials Project in space group C2/c."]}, "run_times": {"this_property": ["Our DFT code, r²SCAN single point with density of states (11 atoms, 5×5×5 k-mesh, 1,452-point k-mesh for the density of states): 11 s on 16 vCPUs (AMD EPYC)."]}}